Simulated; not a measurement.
{"formula": "Ac2AgIn3", "space_group": "Cm", "property": "optical response and colour of a metal", "method": {"name": "r²SCAN", "program": "dft", "known_error": "In our tests on 21 metals, its reflectance near 633 nm missed the measured one by 4 percentage points in the median, but by 19 to 28 in copper, TiN and AuAl₂, and in an earlier test by 38 in VN."}, "notes": ["The spectrum is that of independent particles, without local fields or spin–orbit coupling. The free electrons' damping isn't calculated, but taken as 0.1 eV. The transitions between bands are smeared by 0.1 eV, and their lifetimes, which would smooth peaks and dips, are left out.", "A reflectance is a flat surface's at normal incidence, and the colour is that of its mirror reflection in daylight. They and ε are means over polarisations. The film is free-standing and has that mean ε, and the sunlight is AM1.5G. The sphere is far smaller than the wavelength, and a value for a range is a mean over photon energy. The dip is the lowest clear local minimum from 390 to 750 nm, and its place is only rough.", "The lowest plasmon is taken as the first energy at which ε₁ rises through zero with an ε₂ under 2, or under 5 if that zero is sharp. The strongest peak of energy loss can lie far higher. Over 8 eV ε₁ often grazes zero, so the plasmon can be many eV wide, and another zero could have counted. Its energy hasn't been tested against measurement."], "values": {"unscreened_plasma_energy_of_free_electrons_eV": 2.55, "least_unscreened_plasma_energy_over_polarisations_eV": 2.18, "polarisation_of_plasmon_and_onset": "in the direction in which the crystal conducts best", "lowest_plasmon_eV": 11.27, "interband_onset_eV": null, "reflectance_percent": {"450 nm": 55, "550 nm": 55, "633 nm": 53, "650 nm": 53}, "permittivity_at_633_nm": {"ε1": 2.4, "ε2": 21}, "dip_in_reflectance": {"wavelength_nm": 650, "reflectance_percent": 53}, "interband_ε2": {"0.5 eV": 45, "0.75 eV": 48, "1 eV": 38, "1.25 eV": 31, "1.5 eV": 27, "2 eV": 21, "3 eV": 17, "5 eV": 4.7}, "colour_CIELAB": {"L*": 79, "a*": -1, "b*": -1, "C*": 2}, "sunlight_absorbed_by_an_opaque_piece_percent": 42, "daylight_through_a_10_nm_film_percent": 21, "width_of_hyperbolic_range_eV": 0.0, "absorption_of_a_small_sphere_in_water_um2_per_um3": {"400 to 700 nm": 13, "700 to 1350 nm": 4.9}, "mean_interband_ε2_from_800_to_2500_nm": 38}, "structure": {"cell": {"a": 11.737, "b": 5.082, "c": 8.217, "beta": 133.66}, "sites": [["Ac", "2a", 0, 0, 0], ["Ac", "2a", 0.0728, 0, 0.5771], ["Ag", "2a", 0.3646, 0, 0.5618], ["In", "2a", 0.3735, 0, 0.1835], ["In", "2a", 0.6895, 0, 0.9857], ["In", "2a", 0.7038, 0, 0.4005]], "relaxed_in": "r²SCAN", "starting_structure": "a calculated one from the Alexandria database"}, "ground_state": {"method": "r²SCAN", "program": "dft", "energy_above_hull_meV_per_atom": 9, "magnetic_order": "none"}, "notes_on_the_results": {"notes": ["The free electrons' plasma energy is 2.55 eV (2.8 along b, 2.7 nearly perpendicular to the bc plane and 2.2 at 6° from c). The plasmon is given for light polarised in the direction in which the crystal conducts best. That polarisation's ε₁ first rises through zero at 0.46 eV, but with an ε₂ of 59 that is too damped to count as a plasmon. The lowest zero that is sharp, or has little loss, is the plasmon at 11.27 eV.", "Up to 8 eV, the mean ε₂ of the transitions between bands has a local peak of 56 at 0.6 eV. For light polarised in the direction in which the crystal conducts best, the ε₂ of the transitions between bands is already over 1 at 0.3 eV, the lowest energy that is looked at, so no onset is given. A clear window, in which it stays under 1 just above the plasmon, is looked for only where the plasmon lies under 5 eV.", "At 633 nm, by axis, ε is −0.17 + 24i at 9° from a, 3.0 + 21i nearly perpendicular to the ab plane and 4.4 + 18i along b. Depending on the polarisation, the reflectance runs from 49 to 57%, a contrast of 8 points.", "The absorption of a small sphere of it in water has no strong, clear peak between 0.5 and 5 eV, but rises to 112 μm² per μm³ by 5 eV. The sphere's plasmon needs ε₁ near −3.5 and a small ε₂.", "From 1.11 eV to 1.90 eV, ε₁ is negative for one polarisation and positive for another, and that is the widest of several such stretches. But to count as hyperbolic it has to be larger in size than ε₂ in both, and no such range is 0.05 eV wide. Within that stretch it comes nearest at 1.28 eV, where ε is −4.7 + 35i at 17° from c and 9.2 + 29i at 61° from a."]}, "run_times": {"this_property": ["r²SCAN single point with independent-particle optics (6 atoms, 360 k-points, 73 empty bands, k·p interpolation between the k-points): 88 min on 4 vCPUs (Intel Xeon)."]}}